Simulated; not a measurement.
{"formula": "Ag2In2SeS3", "space_group": "C2", "property": "spin–orbit splittings at the band edges", "method": {"name": "r²SCAN with spin–orbit coupling", "program": "dft", "known_error": "In our tests on 11 semiconductors with no atom heavier than tellurium, r²SCAN's split-off energies were typically 5% under the measured ones (in Carrier and Wei, arXiv:cond-mat/0403409), while its gaps are usually too narrow, and its spin splittings have had only one test against measurement (Sakano et al., arXiv:1205.3005)."}, "notes": ["The bands, and so the gap, were made self-consistent with spin–orbit coupling, with no atom moved.", "The remaining notes are on the crystal's structure and ground state.", "r²SCAN+rVV10 puts Cu's and Ag's filled d levels too high, so such a compound's gap is typically 0.6 to 1.1 eV too narrow, and can close."], "caution": "Some of these results are doubtful; see the notes after them.", "structure": {"cell": {"a": 12.831, "b": 5.874, "c": 5.975, "beta": 117.36}, "sites": [["Ag", "4c", 0.1349, 0, 0.865], ["In", "4c", 0.1249, 0.4865, 0.3767], ["Se", "2a", 0, 0.746, 0], ["S", "2b", 0, 0.2497, 0.5], ["S", "4c", 0.2479, 0.2333, 0.2634]], "relaxed_in": "r²SCAN+rVV10", "starting_structure": "a calculated one from the Open Quantum Materials Database"}, "values": {"r²SCAN_gap_without_the_coupling_eV": 0.74, "r²SCAN_gap_with_the_coupling_eV": 0.73, "valence_top_at": "Γ", "conduction_bottom_at": "Γ", "valence_spin_splitting_meV": 1, "valence_spin_splitting_coefficient_α_eV_Å": 0.14, "conduction_spin_splitting_meV": 1, "conduction_spin_splitting_coefficient_α_eV_Å": 0.18}, "ground_state": {"method": "r²SCAN+rVV10", "program": "dft", "energy_above_hull_meV_per_atom": 7, "magnetic_order": "none"}, "notes_on_the_results": {"notes": ["r²SCAN's gap with the coupling, 0.73 eV, is well under HSE06's with spin–orbit coupling, 1.34, which can make the spin splittings many times too large.", "Without the coupling, the valence edge at Γ has three levels within 242 meV. With it, the second pair of levels there lies 168 meV lower than the first, and the third 244 meV lower. The closest fit to one threefold level has a split-off energy of 24 meV. That doesn't count as a value, since unrelated levels can fit so small an energy by chance.", "Without the coupling, the conduction edge isn't a threefold level that lies clear of the other bands, so it gets no split-off energy.", "Spins at the valence edge: the band's two branches lie 1.4 meV apart. The edge lies 0.009 Å⁻¹ from Γ, where time reversal makes them meet, and under 1 meV higher than the band there. Near Γ they part by 2αk, with a linear coefficient α of 0.14 eV Å roughly along [1 0 2] and 0.06 across it. The spins point towards the point or away from it, in a radial pattern, one way where k lies roughly along [1 0 3] and the other way where it lies across that. Their component along any one axis makes up at most 76% of their squared length, with each direction of k weighted by its splitting squared.", "Spins at the conduction edge: the band's two branches lie 1.1 meV apart. The edge lies 0.003 Å⁻¹ from Γ, where time reversal makes them meet, and under 1 meV lower than the band there. Near Γ they part by 2αk, with a linear coefficient α of 0.18 eV Å roughly along [1 0 3], 0.11 along [2 0 −3], and 0.06 at right angles to both. The spins mix Rashba's pattern with Dresselhaus's. Their component along any one axis makes up at most 68% of their squared length, with each direction of k weighted by its splitting squared."]}, "run_times": {"this_property": ["r²SCAN single point, 2 runs (8 atoms): 13 s (48 k-points) and 44 s (200 k-points) on 4 vCPUs (Intel Xeon).", "r²SCAN single point with band energies (8 atoms, 128 k-points, bands at 194 k-points): 10 s on 16 vCPUs (AMD EPYC).", "r²SCAN single point with band energies (8 atoms, 128 k-points, bands at 5 k-points): 15 s on 4 vCPUs (AMD EPYC).", "r²SCAN+SOC single point with band energies (8 atoms, 75 k-points, with a search for the band edges): 77 s on 16 vCPUs (AMD EPYC).", "Together these used 28 vCPU-minutes."]}}